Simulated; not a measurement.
{"formula": "HoPd2Si2", "space_group": "I4/mmm", "property": "orbital make-up of the electronic states", "method": {"name": "r²SCAN, with Löwdin's projections of the states", "program": "our DFT code", "known_error": "In our tests on 61 crystals, our DFT code and VASP agreed within 0.05 eV on a centre and 1 point on a share nine times in ten, but another choice of orbitals often changes a share by 10 to 60% of itself, and typically moves a centre by 0.1 eV, or by 0.3 for an early metal's d and 0.7 for a metal's p."}, "notes": ["Our DFT code projects the states on free atoms' orbitals, made orthogonal by Löwdin's method, and our own script averages over energy, so counts and shares are approximate.", "A shell's centre is the mean energy of the middle 80% of its filled states, over all its element's atoms, and its marks are the means around their 10% and 90% points. Its count includes its share of the bonds, so a formally empty shell has one too.", "Energies are from the Fermi level, and states are counted down to −12 eV, or −17 for Ho 5d and Si 3p. A shell may have gaps between its marks, so its centre is a mean and needn't be a level. Weight in a distant band can pull a mark far out, and the centre too.", "Densities of states are of both spins, and are converged to about 5%, except beside narrow peaks and in dips. Those at the Fermi level are averaged over about 0.1 eV, so beside a steep edge they take in its tail.", "The rest of the states lies in shells that aren't named, such as most elements' outer s, or in no orbital, as between the atoms. Most metals' empty p shells aren't projected on, so their neighbours' counts and shares take in part of that weight.", "The d shell of Ho is wide enough to take in part of the neighbours' states, so its weight in the filled states and at the Fermi level can be too high.", "The remaining notes are on the crystal's structure and ground state.", "Ho is calculated as trivalent, with its 4f electrons held in the core, so their moment and levels are left out. Its PAW file is pslibrary's, regenerated with an added f projector that was set by agreement with VASP."], "values": {"filled_shells": {"Ho 5d": {"electrons_per_atom": 2.1, "centre_eV": -2.74, "lower_mark_eV": -7.9, "upper_mark_eV": -0.3}, "Pd 4d": {"electrons_per_atom": 9.3, "centre_eV": -4.0, "lower_mark_eV": -5.8, "upper_mark_eV": -2.0}, "Si 3p": {"electrons_per_atom": 2.9, "centre_eV": -3.74, "lower_mark_eV": -6.8, "upper_mark_eV": -0.7}}, "states_at_the_fermi_level_per_eV_per_atom": 0.42, "mean_states_per_eV_per_atom_in_ranges_from_the_fermi_level": {"−1.5 to 0 eV": 0.51, "−0.3 to 0 eV": 0.55, "0 to 0.3 eV": 0.37, "0 to 1.5 eV": 0.3}, "shares_at_the_fermi_level_percent": {"Si 3p": 30, "Pd 4d": 30, "Ho 5d": 27, "the rest": 13}, "states_at_the_fermi_level_per_eV_per_atom_of_its_element": {"Ho 5d": 0.57, "Pd 4d": 0.31, "Si 3p": 0.32}}, "structure": {"cell": {"a": 4.118, "c": 9.902}, "sites": [["Ho", "2a", 0, 0, 0], ["Pd", "4d", 0, 0.5, 0.25], ["Si", "4e", 0, 0, 0.3835]], "relaxed_in": "r²SCAN", "starting_structure": "a calculated one from the Materials Project"}, "ground_state": {"method": "r²SCAN", "program": "our DFT code", "energy_above_hull_meV_per_atom": 0, "magnetic_order_without_4f_moments": "none"}, "notes_on_the_results": {"notes": ["Within 1.5 eV of the Fermi level the density of states, per eV and atom and averaged over about 0.1 eV, is highest (0.65) at −0.75 eV. It stays above half of that from −2.08 to +0.53 eV. Within 1.5 eV of the Fermi level it is lowest (0.19) at the upper end of that range."]}, "run_times": {"this_property": ["Our DFT code, r²SCAN single point with density of states (5 atoms, 9×9×9 k-mesh, 17×17×17 k-mesh for the density of states): 16 s on 4 vCPUs (AMD EPYC)."]}}